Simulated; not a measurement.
{"formula": "Sr6RhSb2", "space_group": "P-62m", "property": "relaxed structure and formation energy", "method": {"name": "r²SCAN+rVV10", "program": "dft"}, "notes": ["A learned potential took the relaxation's first steps, and DFT finished it. No distortion of lower symmetry was looked for, except any that an order of spins or orbitals brings, so the crystal may be unstable against one.", "The hull is built from a list of measured and predicted phases of these elements, in the same method. Most of those were relaxed by a learned potential and then loosely by DFT, which in a few left the potential's cell as it was.", "In our tests the cohesive energies of 22 transition metals missed by 0.4 eV per atom on average, and a compound carries its elements' errors in proportion.", "A label such as Sr1 counts that element's sites, in the structure's order.", "The formation energy is relative to fcc Sr (ferromagnetic in r²SCAN+rVV10, unlike the real metal; the moments lower that metal by about 8 meV per Sr atom), fcc Rh and rhombohedral Sb.", "Our list of phases has no other structure of this formula, so none was compared.", "The calculation leaves out spin–orbit coupling, which is strong on Rh, and can change or remove the moments, and with them the order and any gap.", "r²SCAN+rVV10 can give a metal moments that are too large, or that the real one lacks, and can choose the wrong order."], "caution": "Some of these results are doubtful; see the notes after them.", "structure": {"cell": {"a": 8.703, "c": 4.754}, "sites": [["Sr", "3f", 0.4078, 0, 0], ["Sr", "3g", 0.7571, 0, 0.5], ["Rh", "1a", 0, 0, 0], ["Sb", "2d", "1/3", "2/3", 0.5]], "relaxed_in": "r²SCAN+rVV10", "before_relaxation": {"source": "a calculated one from the Alexandria database", "space_group": "P-62m", "cell": {"a": 8.823, "c": 4.746}, "sites": [["Sr", "3f", 0.4082, 0, 0], ["Sr", "3g", 0.7568, 0, 0.5], ["Rh", "1a", 0, 0, 0], ["Sb", "2d", "1/3", "2/3", 0.5]]}}, "values": {"formation_energy_eV_per_atom": -0.737, "energy_above_hull_meV_per_atom": 57, "cohesive_energy_eV_per_atom": 3.3, "band_gap_eV": 0.0, "states_at_fermi_level_per_eV_per_atom": 0.57, "unenhanced_sommerfeld_coefficient_mJ_per_K2_per_mol_of_atoms": 1.34, "density_g_per_cm3": 4.64, "volume_Å3_per_atom": 34.65, "magnetic_order": "antiferromagnetic", "kind_of_order_is_decided_in_this_method": true, "net_moment_μB_per_formula_unit": 0.0, "dimensions_of_bonding": 3, "is_polar": false, "nearest_neighbours_Å": {"Sr–Rh": 3.18, "Sr–Sb": 3.36}, "neighbours": {"Sr1": "1 Rh at 3.55 Å, 4 Sb at 3.55 Å and 6 Sr (2 at 3.86 and 4 at 3.90 Å)", "Sr2": "2 Rh at 3.18 Å, 2 Sb at 3.36 Å and 8 Sr (2 at 3.66, 2 at 3.86 and 4 at 3.90 Å)", "Rh": "9 Sr (6 at 3.18 and 3 at 3.55 Å) [tricapped trigonal prism]", "Sb": "9 Sr (3 at 3.36 and 6 at 3.55 Å) [tricapped trigonal prism]"}, "lowest_mixture_of_other_formulas": [{"formula": "Sr5Sb3", "space_group": "P6_3/mcm", "share_of_atoms": 0.593, "formation_energy_eV_per_atom": -1.224, "structure_is_from": "the Materials Project"}, {"formula": "Sr5Rh2", "space_group": "C2/c", "share_of_atoms": 0.37, "formation_energy_eV_per_atom": -0.172, "structure_is_from": "Alexandria"}, {"formula": "Sr6Rh", "space_group": "Pnma", "share_of_atoms": 0.037, "formation_energy_eV_per_atom": -0.127, "structure_is_from": "Alexandria"}], "energy_above_that_mixture_meV_per_atom": 57}, "notes_on_the_results": {"notes": ["The states at the Fermi level are averaged over about 0.1 eV. Its bands overlap so little that this average may be what gives it most of them, so they and the Sommerfeld coefficient are only rough.", "Any gap is under 0.05 eV, as the valence and conduction bands touch or nearly do.", "Its bands and formation energy have no values with spin–orbit coupling, since the further runs for that didn't find the crystal's magnetic state again. Those runs have no gap, with the coupling or without it."], "on_the_method": {"known_error": "On compounds with a large volume per atom in our tests, it missed measured formation enthalpies by 0.06 eV per atom and volumes by 1.7% on average. Its competing phases and elements may have used any of our builds. Put on one zero, their energies agreed within 0.13 meV per atom in nine of ten, but about one magnetic run in fifty ended in another state."}}, "run_times": {"relaxation_and_ground_state": ["The learned potential PET-MAD, first guess at the structure, which DFT may not use (9 atoms): 10 s on 4 vCPUs (AMD EPYC).", "r²SCAN+rVV10 single point, 3 runs (9 atoms): from 12 s (128 k-points, light settings) to 20 s (128 k-points, spin-polarised, light settings) on 4 vCPUs (AMD EPYC), summing to 49 s.", "r²SCAN+rVV10 single point, 6 runs (spin-polarised): from 13 s (18 atoms, 4×4×4 k-mesh, light settings) to 27 s (18 atoms, 6×6×6 k-mesh) on 16 vCPUs (AMD EPYC), summing to 2.0 min.", "r²SCAN+rVV10 relaxation, 2 runs (spin-polarised): 26 s (9 atoms, 200 k-points, 5 steps) and 29 s (18 atoms, 100 k-points, 4 steps) on 16 vCPUs (AMD EPYC).", "r²SCAN+rVV10 single point with band energies (18 atoms, 6×6×6 k-mesh, bands at 60 k-points, spin-polarised): 75 s on 16 vCPUs (AMD EPYC).", "r²SCAN+rVV10 single point with density of states, 2 runs (18 atoms, 48 k-points, 384-point k-mesh for the density of states, spin-polarised): 55 to 66 s each on 16 vCPUs (AMD EPYC).", "r²SCAN+rVV10+SOC single point with density of states (18 atoms, 48 k-points, 384-point k-mesh for the density of states): 7.9 min on 16 vCPUs (AMD EPYC).", "Together these used 3.8 vCPU-hours."]}}